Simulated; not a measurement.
{"formula": "CaTe", "space_group": "Fm-3m", "property": "relaxed structure and ground state", "method": {"name": "rVV10", "program": "VASP 6.6.1", "in_general": "The crystal is relaxed with density functional theory in VASP, a plane-wave PAW code, using rVV10, a nonlocal van der Waals functional, with spin. DFT starts from a learned potential's guess (PET-MAD or PET-OMat) where that lies near the starting structure, and from the starting structure too where the guess goes far. A few collinear magnetic orders are tried wherever a moment survives, and the relaxation keeps the starting symmetry unless such an order lowers it. All this is at 0 K, for perfectly ordered crystals, without zero-point energy, spin–orbit coupling or a Hubbard U. VASP gives the energies, forces and stresses, and our own optimiser moves the atoms and the cell, with the stress corrected for the finite cutoff.", "caveats": ["Spin–orbit coupling, which is left out, may narrow this gap. In our tests on 257 tellurides, pooled over methods from PBE and r²SCAN to hybrids and G₀W₀, it took 0.2 eV off the gap in the median, and up to 0.6."]}, "values": {"volume_Å3_per_atom": 32.81, "density_g_per_cm3": 4.24, "formation_energy_eV_per_atom": -1.669, "band_gap_eV": 1.5, "least_direct_gap_eV": 2.57, "magnetic_order": "none"}, "structure": {"cell": {"a": 6.403}, "sites": [["Ca", "4a", 0, 0, 0], ["Te", "4b", 0.5, 0.5, 0.5]], "relaxed_in": "rVV10", "starting_structure": "a measured one from the Crystallography Open Database", "before_relaxation": {"space_group": "Fm-3m", "cell": {"a": 6.345}, "sites": [["Ca", "4a", 0, 0, 0], ["Te", "4b", 0.5, 0.5, 0.5]]}}, "measured": ["Measured at an unlisted temperature: a = 6.345 Å (Wyckoff, Crystal Structures, volume 1, 1963; COD 9008608). The relaxed volume is 2.8% larger."], "notes_on_the_results": {"notes": ["Relaxed CaTe: space group Fm-3m, 2 atoms in the primitive cell, 32.81 Å³ per atom, 4.24 g/cm³", "Neighbours: Ca has 6 Te at 3.20 Å [CaTe₆ octahedron]. Te has 6 Ca at 3.20 Å.", "Formation energy: −1.669 eV per atom, from fcc Ca (space group Fm-3m) and trigonal Te (space group P3_121).", "Magnetism: no moments survive from a start with parallel spins.", "Band gap (rVV10): 1.50 eV, indirect, from Γ to X. The least direct gap is 2.57 eV, at X. Spin–orbit coupling, which is left out, may narrow this gap. In our tests on 257 tellurides, pooled over methods from PBE and r²SCAN to hybrids and G₀W₀, it took 0.2 eV off the gap in the median, and up to 0.6."]}, "run_times": {"this_calculation": ["VASP, rVV10 single point, 2 runs (2 atoms): 9 s (4×4×4 k-mesh, spin-polarised, light settings) and 17 s (7×7×7 k-mesh) on 16 vCPUs.", "The learned potential PET-OMat, finite-difference Hessian to precondition DFT's relaxation (2 atoms): 9 s on 4 vCPUs (AMD EPYC).", "VASP, rVV10 relaxation (2 atoms, 4×4×4 k-mesh, 3 steps): 36 s on 16 vCPUs (AMD EPYC).", "VASP, rVV10 single point with band energies (2 atoms, 5×5×5 k-mesh, bands at 91 k-points): 31 s on 16 vCPUs (Intel Xeon).", "Together these used 25 vCPU-minutes."]}}